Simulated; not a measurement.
{"formula": "CsHg2AlS4", "space_group": "I222", "property": "band gap", "method": {"name": "HSE06, without phonons or spin–orbit coupling, but for the values that name the coupling", "program": "dft", "known_error": "In our tests on 150 semiconductors to which it gave 1 to 4 eV, HSE06 missed the measured gap by 0.3 eV on average, and was up to about 1 eV too narrow in ionic ones."}, "notes": ["The change that spin–orbit coupling makes to the gap is from HSE06 made self-consistent with it.", "Coordinates of k are in the reciprocal axes of the conventional cell."], "values": {"band_gap_eV": 2.81, "gap_type": "indirect", "valence_top_at": "zone-boundary point k = (0, 0, 1)", "conduction_bottom_at": "Γ", "least_direct_gap_eV": 2.84, "least_direct_gap_at": "Γ", "band_gap_with_spin_orbit_eV": 2.81, "least_direct_gap_with_spin_orbit_eV": 2.84}, "structure": {"cell": {"a": 6.38, "b": 7.925, "c": 8.831}, "sites": [["Cs", "2a", 0, 0, 0], ["Hg", "4j", 0, 0.5, 0.1758], ["Al", "2c", 0, 0, 0.5], ["S", "8k", 0.1981, 0.1702, 0.3507]], "relaxed_in": "r²SCAN+rVV10", "starting_structure": "a calculated one from the Alexandria database"}, "ground_state": {"method": "r²SCAN+rVV10", "program": "dft", "energy_above_hull_meV_per_atom": 33, "band_gap_eV": 2.05, "band_gap_with_spin_orbit_eV": 2.05, "magnetic_order": "none"}, "run_times": {"this_property": ["HSE06 single point with band energies, 2 runs (8 atoms): 9 s (3×3×3 k-mesh, bands at 1 k-point) and 27 s (45 k-points, bands at 5 k-points) on 16 vCPUs (Intel Xeon).", "HSE06+SOC single point with band energies (8 atoms, 3×3×3 k-mesh, bands at 1 k-point): 73 s on 16 vCPUs (Intel Xeon).", "Together these used 29 vCPU-minutes."]}}